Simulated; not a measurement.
{"formula": "CaLa2Pd9", "space_group": "P4/mmm", "property": "orbital make-up of the electronic states", "method": {"name": "r²SCAN, with Löwdin's projections of the states", "program": "our DFT code", "known_error": "In our tests on 61 crystals, our DFT code and VASP agreed within 0.05 eV on a centre and 1 point on a share nine times in ten, but another choice of orbitals often changes a share by 10 to 60% of itself, and typically moves a centre by 0.1 eV, or by 0.3 for an early metal's d and 0.7 for a metal's p."}, "notes": ["Our DFT code projects the states on free atoms' orbitals, made orthogonal by Löwdin's method, and our own script averages over energy, so counts and shares are approximate.", "A shell's centre is the mean energy of the middle 80% of its filled states, over all its element's atoms, and its marks are the means around their 10% and 90% points. Its count includes its share of the bonds, so a formally empty shell has one too.", "Energies are from the Fermi level, and states are counted down to −12 eV, or −17 for La 5d. A shell may have gaps between its marks, so its centre is a mean and needn't be a level. Weight in a distant band can pull a mark far out, and the centre too.", "Densities of states are of both spins, and are converged to about 5%, except beside narrow peaks and in dips. Those at the Fermi level are averaged over about 0.1 eV, so beside a steep edge they take in its tail.", "The empty d shell of Ca is projected on for the shares, and not for the counts.", "The d shells of Ca and La are wide enough to take in part of the neighbours' states, so their weight in the filled states and at the Fermi level can be too high.", "The f shell of La is empty in the free atom, so its count is mixed in from other states, and its weight in the filled states and at the Fermi level depends much on the projection."], "caution": "Some of these results are doubtful; see the notes after them.", "structure": {"cell": {"a": 4.18, "c": 12.423}, "sites": [["Ca", "1a", 0, 0, 0], ["La", "2g", 0, 0, 0.3277], ["Pd", "1c", 0.5, 0.5, 0], ["Pd", "2e", 0, 0.5, 0.5], ["Pd", "2h", 0.5, 0.5, 0.3325], ["Pd", "4i", 0, 0.5, 0.1628]], "relaxed_in": "r²SCAN", "starting_structure": "a calculated one from the Alexandria database"}, "values": {"filled_shells": {"La 5d": {"electrons_per_atom": 2.2, "centre_eV": -2.93, "lower_mark_eV": -4.3, "upper_mark_eV": -0.8}, "La 4f": {"electrons_per_atom": 0.3, "centre_eV": -2.31, "lower_mark_eV": -3.7, "upper_mark_eV": -1.0}, "Pd 4d": {"electrons_per_atom": 9.4, "centre_eV": -2.43, "lower_mark_eV": -3.8, "upper_mark_eV": -1.0}}, "states_at_the_fermi_level_per_eV_per_atom": 0.34, "mean_states_per_eV_per_atom_in_ranges_from_the_fermi_level": {"−1.5 to 0 eV": 1.09, "−0.3 to 0 eV": 0.58, "0 to 0.3 eV": 0.27, "0 to 1.5 eV": 0.19}, "shares_at_the_fermi_level_percent": {"Pd 4d": 28, "La 5d": 23, "Ca 3d": 6, "La 4f": 1, "the rest": 41}, "states_at_the_fermi_level_per_eV_per_atom_of_its_element": {"Ca 3d": 0.24, "La 5d": 0.47, "La 4f": 0.028, "Pd 4d": 0.13}}, "ground_state": {"method": "r²SCAN", "program": "our DFT code", "energy_above_hull_meV_per_atom": 22, "magnetic_order": "none"}, "notes_on_the_results": {"notes": ["Within 1.5 eV of the Fermi level the density of states, per eV and atom and averaged over about 0.1 eV, is highest (2.32) at the lower end of that range. Within 1.5 eV of the Fermi level it is lowest (0.085) at the upper end of that range.", "The rest of the states lies in shells that aren't named, such as most elements' outer s, or in no orbital, as between the atoms. At the Fermi level it is so large that the named shells are a poor description. Most metals' empty p shells aren't projected on, so their neighbours' counts and shares take in part of that weight."]}, "run_times": {"this_property": ["Our DFT code, r²SCAN single point with density of states, 2 runs (12 atoms, 243 k-points, 1,536-point k-mesh for the density of states): 26 to 28 s each on 16 vCPUs (AMD EPYC).", "Of these, the runs added for the analysis of the shells (methods run: r²SCAN) used 6.9 vCPU-minutes.", "Of these, the runs added for the analysis of the Fermi level (methods run: r²SCAN) used 7.5 vCPU-minutes.", "A calculation may also rest on runs that weren't added for it."]}}